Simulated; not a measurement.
{"formula": "SrMoNiP2", "space_group": "I-4m2", "property": "electric field gradients and quadrupole couplings", "method": {"name": "r²SCAN", "program": "our DFT code", "known_error": "In our tests on 74 crystals, 83 quadrupole couplings of various elements lay typically 10% from the measured ones, and within 25% four times in five, though small ones can be far off."}, "notes": ["The gradients are for atoms at rest. Vzz is the tensor's principal value of largest size. A coupling is the size of eQVzz/h, for the isotope's tabulated quadrupole moment Q (Stone, IAEA, INDC(NDS)-0833, 2021).", "The gradient at Ni is less sure than the known error says. In our repeats of gradients over 0.3 × 10²¹ V/m² that passed our other checks, our DFT code's and VASP's sizes differed by over a quarter at 17 of 48 sites of Ni and 12 of 44 of Ir, against 4% of all others."], "caution": "Some of these results are doubtful; see the notes after them.", "values": {"sites": {"Sr": {"Vzz_1e21_V_per_m2": -3.97, "asymmetry": 0.0, "isotope": "87Sr", "quadrupole_coupling_size_MHz": 29.3, "highest_NQR_line_MHz": 4.88}, "Mo": {"Vzz_1e21_V_per_m2": 3.63, "asymmetry": 0.0, "Vzz_axis": "along c", "isotope": "95Mo", "quadrupole_coupling_size_MHz": 1.93, "highest_NQR_line_MHz": 0.58}, "Ni": {"Vzz_1e21_V_per_m2": 1.72, "asymmetry": 0.0, "isotope": "61Ni", "quadrupole_coupling_size_MHz": 6.74, "highest_NQR_line_MHz": 3.37}, "P": {"Vzz_1e21_V_per_m2": 4.01, "asymmetry": 0.49}}}, "structure": {"cell": {"a": 3.915, "c": 12.121}, "sites": [["Sr", "2a", 0, 0, 0], ["Mo", "2c", 0, 0.5, 0.25], ["Ni", "2d", 0, 0.5, 0.75], ["P", "4e", 0, 0, 0.3543]], "relaxed_in": "r²SCAN", "starting_structure": "a calculated one from the Alexandria database"}, "ground_state": {"method": "r²SCAN", "program": "our DFT code", "energy_above_hull_meV_per_atom": 24, "magnetic_order": "none"}, "notes_on_the_results": {"notes": ["By Löwdin's projections, Mo's d orbitals hold 5.58 electrons, and dxy + dx²−y² − (dxz + dyz)/2 − dz² is −0.23, with z along the axis of Vzz. These counts move charge from anions to cations, so they compare only between sites with like neighbours, and to about 0.03 electron. A positive imbalance makes Vzz more positive, but uneven p orbitals, which aren't counted, often outweigh it.", "At Sr, Ni and P, a coarser mesh of k-points may change the gradient by up to a quarter, or by 0.04 × 10²¹ V/m² where it is small."]}, "run_times": {"this_property": ["Our DFT code, r²SCAN single point with electric field gradients, 2 runs (5 atoms): 28 s (2,048 k-points) and 53 s (4,608 k-points) on 4 vCPUs (AMD EPYC).", "Our DFT code, r²SCAN single point (5 atoms, 972 k-points): 21 s on 4 vCPUs (AMD EPYC).", "Together these used 6.8 vCPU-minutes."]}}